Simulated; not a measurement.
{"formula": "Ag2Pd(NO2)4", "space_group": "P2_1/c", "property": "effective masses", "method": {"name": "r²SCAN without spin–orbit coupling or phonons, as the bare bands' conductivity masses, averaged over each edge's carriers at 300 K", "program": "The DFT code and BoltzTraP2 26.3.1"}, "notes": ["A carrier's mass is the harmonic mean over directions.", "The distance to the next band is the least at one k-point, among the states within 0.1 eV of the edge.", "Coordinates of k are in the reciprocal axes of the conventional cell.", "The remaining notes are on the crystal's structure and ground state.", "r²SCAN puts Cu's and Ag's filled d levels too high, so such a compound's gap is typically 0.8 to 1.5 eV too narrow, and can close."], "caution": "Some of these results are doubtful; see the notes after them.", "values": {"electron_mass_mₑ": 5.9, "electron_masses_by_direction_mₑ": {"along a": 3.1, "normal to the ab plane": 9.8, "along b": 12}, "electron_density_of_states_mass_mₑ": 6.2, "effective_density_of_conduction_states_at_300_K_per_cm3": 3.9e+20, "conduction_bottom_at": "near k = (0.44, 0, 0)", "distance_to_the_next_conduction_band_eV": 0.0, "hole_mass_mₑ": 5.8, "hole_masses_by_direction_mₑ": {"at 10° from a": 3.4, "at 10° from the normal to the ab plane": 8.7, "along b": 9.0}, "hole_density_of_states_mass_mₑ": 7.1, "effective_density_of_valence_states_at_300_K_per_cm3": 4.7e+20, "valence_top_at": "near k = (0.44, 0, 0)", "distance_to_the_next_valence_band_eV": 0.0}, "structure": {"cell": {"a": 7.581, "b": 14.818, "c": 8.542, "beta": 124.35}, "sites": [["Ag", "4e", 0.1437, 0.1593, 0.0726], ["Ag", "4e", 0.2767, 0.5814, 0.2688], ["Pd", "4e", 0.2956, 0.6304, 0.8388], ["N", "4e", 0.0682, 0.5351, 0.772], ["N", "4e", 0.1404, 0.7177, 0.908], ["N", "4e", 0.4453, 0.5454, 0.7597], ["N", "4e", 0.4678, 0.2211, 0.5811], ["O", "4e", 0.0351, 0.6869, 0.9649], ["O", "4e", 0.0914, 0.0182, 0.3916], ["O", "4e", 0.1016, 0.0326, 0.8902], ["O", "4e", 0.1397, 0.6993, 0.3864], ["O", "4e", 0.2945, 0.2127, 0.4297], ["O", "4e", 0.4552, 0.0367, 0.2944], ["O", "4e", 0.4677, 0.0749, 0.8151], ["O", "4e", 0.5045, 0.717, 0.3084]], "relaxed_in": "r²SCAN", "starting_structure": "a calculated one from the Materials Project"}, "ground_state": {"method": "r²SCAN", "program": "dft", "energy_above_hull_meV_per_atom": 71, "magnetic_order": "none"}, "notes_on_the_results": {"on_the_method": {"known_error": "We have no test on bands as narrow as its electrons' and holes', whose masses depend strongly on the functional, and whose real carriers often hop as small polarons."}}, "run_times": {"this_property": ["r²SCAN single point with band energies, 6 runs (60 atoms, 12 k-points): from 10 s (bands at 2 k-points) to 3.6 min (bands at 320 k-points) on 16 vCPUs (AMD EPYC), summing to 11 min.", "BoltzTraP2, band interpolation and Boltzmann transport (60 atoms, 21 bands, 340 irreducible k-points): 5 s on 4 vCPUs (AMD EPYC).", "Together these used 3.0 vCPU-hours."]}}